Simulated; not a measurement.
{"formula": "EuSnF7", "space_group": "P2_1", "property": "Mössbauer parameters", "of": {"nucleus": "151Eu"}, "method": {"name": "r²SCAN", "program": "dft", "known_error": "In our tests its isomer shifts missed 26 measured ones by 1.3 mm/s on average, of a range of 14."}, "notes": ["The parameters are for atoms at rest. Velocities are for the γ ray of 21.54 keV. The coupling is eQVzz, for the ground level's tabulated quadrupole moment Q of +903 mb (Stone, IAEA, INDC(NDS)-0833, 2021).", "The isomer shift is against EuF₃, from the density at the nucleus by a straight line that is fitted to the measured shifts of 26 sites. It spreads the shifts of Eu(II) about half as widely again as they are measured. For Eu(III) it has held only in oxides and a fluoride. Beside Cl and Br, r²SCAN left that ion partly divalent, and its shift 4 mm/s too low. We haven't compared this nucleus's calculated couplings with measured ones.", "Spin–orbit coupling is left out, which can move the gradients at and beside Eu and Sn. In our tests it moved some heavy elements' by next to nothing, and Bi's in Bi₂Se₃ by over half.", "The gradients are those of the magnetic state, whose order, uneven filling of the orbitals or slight distortion can give a site a gradient or an asymmetry that the structure's symmetry forbids.", "The line was fitted to shifts from −13.6 to +0.8 mm/s, so one outside that range may be further off.", "The remaining notes are on the crystal's structure and ground state.", "A real form can lie above another if it is made at high pressure or temperature. DFT can also misrank two forms, as r²SCAN puts rutile above anatase, and hcp Co above bcc.", "r²SCAN puts Eu's filled 4f levels too high, which narrows the gap of a compound of divalent Eu or closes it, and its volume can be 5% too small. It also binds trivalent Eu too weakly, by about 0.6 eV for each Eu atom beyond its usual error, in our test against measurement.", "Beside the open 4f shell of trivalent Ce, Eu or Yb, the gap in r²SCAN usually opens at the 4f levels, and was 4 to 8 times too narrow in our tests on five oxides.", "With spin–orbit coupling a gap in r²SCAN is usually too narrow, so it needn't be nearer the real one than the gap without.", "r²SCAN can choose the wrong magnetic order, or give one to a crystal that really has none."], "caution": "The crystal's structure or ground state is in some doubt; see the notes after the results.", "values": {"sites": {"Eu": {"isomer_shift_mm_per_s": 1.8, "quadrupole_coupling_mm_per_s": null}}}, "structure": {"cell": {"a": 6.092, "b": 5.708, "c": 8.239, "beta": 102.32}, "sites": [["Eu", "2a", 0.1575, 0, 0.1887], ["Sn", "2a", 0.3109, -0.0099, 0.7253], ["F", "2a", 0.0567, 0.2078, 0.7111], ["F", "2a", 0.0475, 0.3139, 0.0267], ["F", "2a", 0.1114, 0.7131, 0.7074], ["F", "2a", 0.2634, -0.0009, 0.4822], ["F", "2a", 0.3655, -0.0135, 0.9693], ["F", "2a", 0.4641, 0.7436, 0.2609], ["F", "2a", 0.4403, 0.2684, 0.2692]], "relaxed_in": "r²SCAN", "starting_structure": "a measured one from the Crystallography Open Database"}, "ground_state": {"method": "r²SCAN", "program": "dft", "energy_above_hull_meV_per_atom": 8, "magnetic_order": "ferromagnetic", "kind_of_order_is_decided_in_this_method": false}, "notes_on_the_results": {"notes": ["At Eu the calculation gives a quadrupole coupling eQVzz of +7.99 mm/s, from Vzz = +6.36 towards a neighbouring F and η = 0.66, with Vzz in 10²¹ V/m².", "No quadrupole coupling is given as a value, since the f shell isn't half full, and this calculation can't be relied on for which of its orbitals are filled.", "No hyperfine field is given, since in our tests at Eu and Gd its contact part was 3 to 8 times the whole measured field.", "The remaining notes are on the crystal's structure and ground state.", "The crystal lies 8 meV per atom above another structure of this formula, one from the Materials Project in space group P2_1/c.", "Its Eu has a moment of about 6 μB, which marks it as trivalent, or nearly so. The real trivalent ion has no moment in its ground state, since its orbital moment, which is left out here, cancels its spin. r²SCAN also puts its one empty majority-spin 4f level at or just above the Fermi level, which closes any real gap or makes it far too narrow.", "The magnetic order is undecided, since the lowest states are too close to rank with confidence."]}, "run_times": {"this_property": ["r²SCAN single point with electric field gradients (18 atoms, 144 k-points, spin-polarised): 3.7 min on 16 vCPUs (AMD EPYC)."]}}